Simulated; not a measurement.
{"formula": "Ag3InF6", "space_group": "R-3c", "property": "point defect", "of": {"defect": "F vacancy"}, "method": {"name": "r²SCAN supercell at one k-point, searched from several starting structures in PBEsol, corrected for its size, and set against HSE06's band edges", "program": "VASP 6.6.1, with our DFT code for the band edges and the permittivity, and pydefect 0.10.1 for the correction", "known_error": "Seven anion vacancies' levels were 0.6 eV from measured ones on average; formation energies were 0.5 eV off for Schottky and Frenkel pairs, nearly all in halides, and a like calculation of neutral oxygen vacancies was 0.8 eV off."}, "notes": ["Charges from +1 to −1 were calculated, in a supercell of 60 atoms whose images lie 9.9 Å apart. There, at one mean-value k-point, away from Γ, VASP relaxed six defect structures with PBEsol, and then, with r²SCAN, the best at each charge that the defect held. A relaxation stops, often at its first step in the second functional, once it is predicted to gain under 4 meV more in the first or 8 meV in the second, and that gain is counted. One that runs out of steps may have up to 50 meV left. The size correction (after Kumagai and Oba) uses a static permittivity of 6.7 to 8.0 by axis.", "The remaining notes are on the crystal's structure and ground state.", "r²SCAN puts Cu's and Ag's filled d levels too high, so such a compound's gap is typically 1 to 2 eV too narrow, and can close."], "caution": "Some of these results are doubtful; see the notes after them.", "structure": {"cell": {"a": 9.885, "c": 11.157}, "sites": [["Ag", "18e", 0.2243, 0, 0.25], ["In", "6b", 0, 0, 0], ["F", "36f", -0.0033, 0.1652, 0.6138]], "relaxed_in": "r²SCAN", "starting_structure": "a calculated one from the Open Quantum Materials Database"}, "values": {"stable_charges": null, "transition_levels": null, "formation_energy_with_fermi_level_at_valence_band_top_eV": null, "formation_energy_with_fermi_level_in_mid_gap_eV": null}, "ground_state": {"method": "r²SCAN", "program": "our DFT code", "energy_above_hull_meV_per_atom": 33, "magnetic_order": "none"}, "notes_on_the_results": {"notes": ["The band edges are HSE06's, by our DFT code, 2.9 eV apart. Aligned by the mean electrostatic potential, HSE06's valence-band top lies 1.05 eV below r²SCAN's, and its conduction-band bottom 0.55 eV above r²SCAN's, whose gap is 1.25 eV with the supercell's settings. Unless it is said below, a deep level stays put while those edges move, so its depth changes by that edge's shift.", "The defect's levels aren't settled, since at a charge of 0 and −1 the whole cell rearranged. Started from the same rearrangement, the perfect supercell falls by 0.47 eV in PBEsol, so at the search's rough settings the crystal itself isn't stable.", "The study goes on without counting those runs of the defect, so none of the numbers below is settled. That leaves no calculated state at a charge of 0 and −1, though one there may be stable. It may lie far lower, so any formation energy below may be far too high, and any charge beyond those that were calculated is a guess. As the Fermi level rises through the gap, the defect's charge goes from +1 to 0. (+1/0) isn't settled: at a charge of 0, a state that holds its electron may be missing. It isn't known whether the defect can turn negative.", "At a charge of +1, its nearest In (at first 2.08 Å away) moves about 0.25 Å outwards, and its 3 nearest Ag (at first 2.39 to 2.53 Å away) move by up to 0.6 Å outwards and 0.1 Å inwards.", "Formation energy, not settled: 1.36 eV with the Fermi level in mid-gap (−0.06 eV at the valence-band top and 2.67 eV or less at the conduction-band bottom), under the conditions of growth that favour the defect most, with a chemical potential, counted from the element at 0 K, of −2.01 eV for F, in equilibrium with solid AgF from our own calculations and solid Ag₅F₄ from our own calculations. Under the conditions that favour it least, it costs 0.28 eV more. Where the energy is below zero, the defect would form until it had moved the Fermi level. These energies put the crystal 33 meV per atom above its competing phases of other formulas, so it is taken as level with them, which narrows the chemical potentials' range or fixes them.", "At a charge of 0 and −1 at least one starting structure didn't settle, or rearranged the whole cell, and is left out. Not every starting structure settled in the search for a distortion that traps an electron at a charge of +1, so a lower state at a charge of 0 may have been missed.", "These further numbers aren't settled. States at a charge of 0 and −1 aren't counted, since the whole cell rearranged. If they are counted, then by r²SCAN's own states, at +1, 0 and −1, (+1/−1) lies 1.01 eV below the conduction-band bottom, the metastable (+1/0) lies 0.85 eV below the conduction-band bottom and the uncounted state at a charge of 0 misses being stable by 0.16 eV. A rearranged cell's energy may include the 0.47 eV that the perfect supercell gains too.", "The remaining notes are on the crystal's structure and ground state.", "Another structure of this formula, one from the Materials Project in space group P2_1/c, lies 20 meV per atom below the crystal."]}, "run_times": {"this_property": ["Our DFT code, r²SCAN single point (20 atoms, 32 k-points): 9 s on 4 vCPUs (Intel Xeon).", "Our DFT code, HSE06 single point with band energies (20 atoms, 54 k-points, bands at 2 k-points): 2.4 min on 16 vCPUs (AMD EPYC).", "Our DFT code, r²SCAN single point with band energies (20 atoms, 54 k-points, bands at 4 k-points): 12 s on 4 vCPUs (Intel Xeon).", "Our DFT code, r²SCAN DFPT Γ-point phonons, permittivity and Born charges with their ground state (20 atoms, 108 k-points, further k-points of its own for the field's response): 2.7 min on 16 vCPUs (AMD EPYC).", "pydefect, finite-size charge corrections, 6 runs: 2 to 3 s each on 4 vCPUs (AMD EPYC), summing to 16 s.", "Its runs, timed or not, include those on the perfect crystal, and any on an element, but not those behind its hull of competing phases."]}}